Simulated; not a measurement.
{"property": "capture of carriers at a defect's level", "host": "monoclinic ZrO₂", "formula": "ZrO2", "space_group": "P2_1/c", "defect": "Sc on a site of Zr", "symbol": "Sc_Zr", "level": "(+1/0)", "series": ["Capture at the levels of Sc_Zr in monoclinic ZrO₂", "Capture at the (+1/0) level of Sc_Zr in monoclinic ZrO₂, alone and with a neighbouring defect", "Capture at the (+1/0) level of defects on a site of Zr in monoclinic ZrO₂", "Capture at the (+1/0) level of Sc on a cation's site, in several hosts"], "method": "Every value is calculated by DFT, and not measured, in our plane-wave PAW DFT code. Each is under its method's name: the screened hybrid HSE06; DD-r²SCAN, which is r²SCAN with a share of 1/ε∞ = 0.206 of unscreened exact exchange; the middle-range hybrid HISS; or plain r²SCAN, whose gap is too narrow. The cell has 144 sites, on r²SCAN's lattice, with one mean-value k-point and smooth cutoffs centred on 510 eV (HSE06 and HISS) and 540 eV (DD-r²SCAN and r²SCAN). Each charge's start came from a search of many sites, shapes and spins in r²SCAN and HSE06, on an earlier build. HSE06 relaxed those starts. To find two states that a downhill path joins, one charge's structure is then given the other charge and relaxed. Each method relaxed both states at those spins, and followed each along the line through the minima, with closed shells kept unpolarised. Lower electronic states were searched for at both minima's structures, and not at the other points. The points take a looser SCF tolerance than the default, which moved a test's energy by under 0.2 meV. Where the carrier leaves its orbital on the defect, the difference of the two curves is extended as a straight line. Levels have Kumagai and Oba's correction (Phys. Rev. B 89, 195205), and count from that method's own band edges. The ions beyond the cell are added, as a second vibration that a point charge displaces, to the relaxation energies, Huang–Rhys factors, light, barriers and cross-sections. Cross-sections follow Alkauskas, Yan and Van de Walle (Phys. Rev. B 90, 075202), on each method's anharmonic curves. All take HSE06's electron–phonon coupling with the bands within 26 meV of the edge, uncorrected for the cell's charge, and a point charge's Sommerfeld factor at HSE06's harmonic mean mass. That analysis is by our own code. There is no spin–orbit coupling, dispersion term, vibrational entropy or narrowing of the gap by vibrations.", "lab_check": {"result": "This kind missed most of the marks that were set before it was compared with measurements. Only its levels passed. The figures are HSE06's, mostly for Si, Ge and GaN, and no gate oxide or silicon nitride was checked.", "levels": "Passed in HSE06 and DD-r²SCAN, and missed in the other two. 55 of 57 were found, and missed by 0.13 eV on average (10% of the gap), and by up to 0.67. DD-r²SCAN's missed by 0.13, HISS's by 0.18 and r²SCAN's by 0.28. Differences within a host missed by 0.14 eV, which is 90% of their mean size, though those over 0.2 eV had the right sign in 93% of pairs. The only three in oxides (Ga₂O₃ and ZnO) were all about 0.4 eV too shallow (34 to 71% of their depth). HSE06's gaps of GaN and AlN are 8% too narrow, and the other hybrids' 5 to 16% too wide. Oxides' gaps may be further off.", "relaxation_energies": "Missed. 20 were too large by 0.17 eV on average (53% of the measured mean), as an offset and not a factor, and the other hybrids' were larger still. In GaN about 0.07 eV of that comes from how the measured ones are defined. Changes within a host were good to 28%, and those over 0.1 eV had the right sign in 96% of pairs. Ten phonon energies were 37% too low, largely as they leave out the ions beyond the cell.", "light": "Missed. All 16 energies were too low, by 0.45 eV on average (17%; DD-r²SCAN's missed by 12% and HISS's by 11%) and by up to 1.3 in ZnO, though changes over 0.2 eV within a host all had the right sign. Ten widths in GaN were within 11% on average, but their order was unreliable.", "cross_sections": "Missed badly. 30 of 44 got a value. The 16 that release under three times their relaxation energy were off by a median factor of 10, and by up to 10⁵. The other 14 were off by a median factor of about 6,000, and by up to 10¹⁰ or more, nearly all too low, as were all 7 at attractive centres.", "barriers": "Missed. The cross-sections' own had a value for only 11, which missed by 0.02 eV on average, or as much as their size. Of the 16 classical barriers on the curves, 8 were under 0.1 eV, and the rest were 0.12 to 2.3 eV. So a high barrier or a small cross-section here doesn't show that the real capture is slow."}, "known_error": "A random sample, of 69 levels of 25 defects, was repeated in HSE06 in a cell about twice as large, at one k-point. In gaps over 2 eV the levels moved by 0.3% of the gap on average, the relaxation energies by 1.5% of their mean and the barriers by 5% of theirs. In narrower gaps those were 1.3%, 7% and 27%, the last mostly in a few cases. Cross-sections typically moved under twofold, but at worst by over 10⁵ (in Ge). By the later, fuller set of those repeats, about one in nine distances between the minima, and one in seven Huang–Rhys factors, moved by 10% or more. Searching 26 crossings in all coordinates changed their barriers by about 20% of their mean, and lowered 5 by over 0.1 eV. In a small cell, VASP's HSE06 repeated 172 sums of the two relaxation energies to 0.3% of their mean in the wider gaps, and to 0.5% in the narrower. In one more it ended in another electronic state, and was 55% higher. A barrier that rests on an extended curve is rough. Searching 61 defects again, with three times the random moves, found a lower state at 7 of their 183 stable charges (4%).", "definitions": "Q is the mass-weighted distance along the straight line from the higher charge's minimum (x = 0) to the lower's (x = 1). A charge's relaxation energy is its energy at the other's structure above its own minimum. Its phonon energy is from the cell's curvature along Q about that minimum, and its Huang–Rhys factor counts the phonons in its relaxation. A barrier on the curves is the least classical energy at which the two states meet, with the carrier at its band's edge. Tunnelling or a crossing off the line can make a real activation energy far lower, and a repulsive centre's field adds to it. Marcus's is (released − λ)²/4λ, for the mean relaxation energy λ, where the two are within twofold. A capture is inverted if it releases more than the final charge's relaxation energy. Light's energies are vertical ones, between the level and that band's edge. They're given where they lie in the gap and both charges keep the carrier on the defect, and don't show that it glows. A width is at half height, for a Gaussian. It takes one vibration along the line for all those in the cell, and so is narrower than they would give wherever soft and stiff ones both take part. A cross-section is for direct capture by many phonons alone, into one final structure, and is the coefficient over √(3kT/m), with the density-of-states mass. It leaves out capture through excited or hydrogen-like states, other vibrations, Auger capture and light, so a real one can be far larger. The carrier is taken to be in its band, though many oxides trap holes by themselves. A host's atom between the sites, with an empty site beside it, has sometimes just swung aside by about 1 Å, with its bonds whole. A small v is a vacancy.", "notes_with_values_in_HSE06_unless_they_name_another_method": ["In this host HSE06 traps a hole with no defect, about 0.18 eV from its band's edge. So a defect binds one only by as much as its level is deeper than that.", "Some of these results are doubtful; see the notes after them."], "band_gap_eV": {"HSE06": 5.29, "DD-r²SCAN": 6.01, "HISS": 6.14, "r²SCAN": 4.15}, "level_above_valence_band_eV": {"HSE06": 0.44, "DD-r²SCAN": 0.85, "HISS": 0.96}, "distance_between_the_minima_u½Å": {"HSE06": 2.7, "DD-r²SCAN": 2.75, "HISS": 2.74}, "longest_move_of_an_atom_Å": {"HSE06": 0.22, "DD-r²SCAN": 0.22, "HISS": 0.19}, "part_of_each_relaxation_energy_from_ions_beyond_the_cell_eV": 0.27, "states": [{"charge": 1, "net_spin_μB": 2, "structure_in_HSE06": "One Sc lies on a 7-fold site of Zr, with 7 O at 2.09 to 2.22 Å.", "relaxation_is_a_rough_one_from_an_extended_curve_in": "HSE06, DD-r²SCAN and HISS", "relaxation_energy_eV": {"HSE06": 1.08, "DD-r²SCAN": 1.14, "HISS": 1.39}, "phonon_energy_meV": {"HSE06": 31, "DD-r²SCAN": 33, "HISS": 35}, "Huang_Rhys_factor": {"HSE06": 29.0, "DD-r²SCAN": 30.0, "HISS": 35.0}}, {"charge": 0, "net_spin_μB": 1, "structure_in_HSE06": "One Sc lies on a 7-fold site of Zr, with 7 O at 2.06 to 2.27 Å.", "relaxation_energy_eV": {"HSE06": 1.15, "DD-r²SCAN": 1.27, "HISS": 1.42}, "phonon_energy_meV": {"HSE06": 35, "DD-r²SCAN": 36, "HISS": 38}, "Huang_Rhys_factor": {"HSE06": 28.0, "DD-r²SCAN": 31.0, "HISS": 33.0}}], "electron_capture": {"reaction": "Sc_Zr(+1) + e⁻ → Sc_Zr(0)", "centre": "attractive", "energy_released_eV": {"HSE06": 4.85, "DD-r²SCAN": 5.16, "HISS": 5.18}, "barrier_rests_on_an_extended_curve_in": "HSE06, DD-r²SCAN and HISS", "barrier_on_the_curves_eV": {"HSE06": "over 2.5", "DD-r²SCAN": "over 2.5", "HISS": "over 2.5"}, "Marcus's_barrier_eV": {"HSE06": "over 2.5", "DD-r²SCAN": "over 2.5", "HISS": "over 2.5"}, "emitted_light_eV": {"HSE06": 3.7, "DD-r²SCAN": 3.9, "HISS": 3.76}, "its_width_at_0_K_eV": {"HSE06": 0.47, "HISS": 0.56}, "doubts_on_the_cross_section": "In HSE06 the capture releases over three times its relaxation energy, where one vibration gives far too little, and other routes usually take over. An attractive centre often captures much faster through its hydrogen-like states.", "direct_multiphonon_cross_section_at_300_K_cm²": {"HSE06": "under 1e-24", "DD-r²SCAN": "under 1e-24", "HISS": "under 1e-24"}, "in_HSE06": {"coupling_eV_per_u½Å": 0.01, "coupling_taken_at": "Sc_Zr(+1)", "Sommerfeld_factor_at_300_K": 9.7}}, "hole_capture": {"reaction": "Sc_Zr(0) + h⁺ → Sc_Zr(+1)", "centre": "neutral", "energy_released_eV": {"HSE06": 0.44, "DD-r²SCAN": 0.85, "HISS": 0.96}, "barrier_rests_on_an_extended_curve_in": "HSE06, DD-r²SCAN and HISS", "barrier_on_the_curves_eV": {"DD-r²SCAN": 0.02, "HISS": 0.04}, "Marcus's_barrier_eV": {"HSE06": 0.1, "DD-r²SCAN": 0.03, "HISS": 0.04}, "absorbed_light_that_frees_the_carrier_eV": {"HSE06": 1.59, "DD-r²SCAN": 2.11, "HISS": 2.38}, "direct_multiphonon_cross_section_at_300_K_cm²": {"HSE06": 2.7e-16, "DD-r²SCAN": 6.3e-15, "HISS": 3.2e-15}, "its_range_among_the_hybrids_in_decades": 1.4, "in_HSE06": {"coupling_eV_per_u½Å": 0.022, "coupling_taken_at": "Sc_Zr(+1)", "Sommerfeld_factor_at_300_K": 1.0, "coefficient_at_300_K_cm³_per_s": 1.7e-09, "cross_section_cm²": {"150 K": 9.7e-17, "450 K": 4.6e-16}, "its_activation_energy_near_300_K_eV": 0.04}}, "agreement_between_methods": {"the_level_lies": {"in the gap's lower half": "HSE06, DD-r²SCAN and HISS"}, "the_lower_barrier_on_the_curves_is": {"the hole's": "HSE06, DD-r²SCAN and HISS"}, "the_electron's_capture_is": {"inverted": "HSE06, DD-r²SCAN and HISS"}, "the_hole's_capture_is": {"not inverted": "HSE06, DD-r²SCAN and HISS"}, "range_of_λ_among_the_hybrids_as_percent_of_its_mean": 23}, "atoms_in_HSE06": {"orbital_that_takes_the_carrier": "By Löwdin's projections at x = 0.5 and one k-point, which can make like atoms differ, it has 56% on O6 (mostly p), 8% on O5 (mostly p) and 8% on O8 (mostly p), and 5% on the half of the atoms that is furthest from the defect.", "bonds_and_near_distances_that_change_most_Å_from_+1_to_0": ["Zr1–O6 2.305 → 2.133", "Zr2–O6 2.193 → 2.047", "O6–Sc1 2.191 → 2.064", "O3–Sc1 2.148 → 2.271", "Zr2–O11 2.088 → 2.183", "O10–Zr2 2.199 → 2.287"], "columns": "atom | place at x = 0, in Å from the defect's middle | move to x = 1, in Å | moments at x = 0 and 1, in μB | Bader charges likewise", "nearest_atoms": ["Sc1 | 0.00 0.00 0.00 | 0.08 0.11 -0.03 | 0.01 0.00 | 2.17 2.17", "O1 | -1.43 1.18 0.98 | 0.02 0.02 0.00 | 0.00 0.00 | -1.39 -1.39", "O2 | -0.53 -1.46 -1.45 | 0.03 0.02 -0.01 | 0.00 0.00 | -1.39 -1.39", "O3 | -0.94 -1.52 1.20 | 0.01 0.00 -0.01 | 0.01 0.01 | -1.38 -1.38", "O4 | 1.79 -1.16 0.30 | 0.05 0.07 -0.04 | 0.78 0.78 | -0.83 -0.84", "O5 | 1.02 0.84 1.72 | -0.05 -0.10 0.15 | 0.08 0.01 | -1.31 -1.33", "O6 | 1.55 1.32 -0.82 | -0.13 0.17 0.03 | 0.78 0.04 | -0.85 -1.33", "O7 | -0.92 1.13 -1.67 | -0.05 0.00 -0.02 | 0.00 0.00 | -1.39 -1.39", "Zr1 | 0.58 2.25 -2.69 | 0.05 -0.07 0.05 | 0.00 0.00 | 2.73 2.73", "O8 | 1.83 0.75 -3.32 | 0.02 -0.02 -0.10 | 0.09 0.00 | -1.30 -1.34", "Zr2 | 3.21 2.70 -0.46 | -0.13 -0.06 -0.01 | 0.01 0.00 | 2.72 2.73", "O9 | 1.89 4.07 0.29 | 0.02 0.09 -0.01 | 0.02 0.00 | -1.34 -1.34", "O10 | 4.26 3.72 1.19 | -0.02 -0.02 0.01 | 0.00 0.00 | -1.39 -1.39", "O11 | 4.69 3.80 -1.44 | -0.02 -0.02 0.00 | 0.00 0.00 | -1.38 -1.39"]}, "curves_in_HSE06": {"columns": "x | Q in u½Å | the cell's energy in eV above its own minimum, of Sc_Zr(+1) | of Sc_Zr(0). Brackets mark a point that the curve leaves out, as one charge's electrons are changing their state there or before it, and a dash one that wasn't obtained.", "points": ["-1.74 | -4.69 | 2.586 | –", "-1.26 | -3.41 | 1.392 | –", "-0.82 | -2.23 | 0.599 | –", "-0.41 | -1.10 | 0.147 | (1.389)", "0.00 | 0.00 | 0.000 | 0.880", "0.25 | 0.67 | 0.053 | 0.538", "0.50 | 1.35 | 0.203 | 0.251", "0.75 | 2.02 | (0.406) | 0.065", "1.00 | 2.70 | (0.468) | 0.000", "1.37 | 3.70 | (0.602) | 0.150", "1.73 | 4.68 | (1.031) | 0.607", "2.11 | 5.69 | (1.795) | 1.403", "2.50 | 6.75 | (2.955) | 2.599"]}, "host_crystal": {"primitive_cell_Å": ["5.1534 0.0000 -0.0098", "0.0000 5.2249 0.0000", "-0.8617 0.0000 5.2606"], "supercell_matrix": [[-1, -2, -1], [1, -2, 1], [-2, 1, 1]], "nearest_image_Å": 12.5, "means_over_directions_in_r²SCAN": {"optical_permittivity": 4.86, "static_permittivity": 20.1, "mean_longitudinal_optical_phonon_meV": 87}, "masses_of_one_band_and_valley_in_HSE06": {"electron": {"density_of_states": 3.1, "harmonic_mean": 1.4}, "hole": {"density_of_states": 3.3, "harmonic_mean": 2.6}}}, "notes_on_the_results": {"notes_with_values_in_HSE06_unless_they_name_another_method": ["The search for starts, in HSE06 or r²SCAN, met a state well under its own lowest Sc_Zr(+1), at this charge or another, in which the host had rearranged further or another defect had formed. That state wasn't taken as a start.", "This Sc_Zr(0) lies 0.06 eV above the lowest that was found at that charge. The level between the two charges' lowest states is at 0.38 eV from the valence band's edge.", "The search for starts, in HSE06 or r²SCAN, met a state well under its own lowest Sc_Zr(0), at this charge or another, in which the host had rearranged further or another defect had formed. That state wasn't taken as a start.", "In DD-r²SCAN the carrier changes its orbital on the defect between the minima. The curves keep to one orbital, so barriers beyond that change are less sure.", "In r²SCAN a carrier spread over the cell on relaxing, so there are no values.", "With no defect, this host traps two holes in HSE06 as an O–O bond, and this level is little deeper than that, if at all. "]}, "run_times": ["HSE06 relaxation and search for lower electronic states in our DFT code, 3 runs (144 atoms): 29 to 57 s each on one H100.", "HSE06 in our DFT code: both charges' relaxations, the points of both curves, and the searches for lower electronic states (144 atoms): 256 s on one H100.", "HSE06 relaxation of the perfect supercell, and band edges in the primitive cell, in our DFT code (144 atoms): 16 s on one H200.", "HSE06 electron–phonon couplings with the band edges in our DFT code (144 atoms): 110 s on one H100.", "DD-r²SCAN in our DFT code: both charges' relaxations, the points of both curves, and the searches for lower electronic states (144 atoms): 401 s on one H100.", "DD-r²SCAN relaxation of the perfect supercell, and band edges in the primitive cell, in our DFT code (144 atoms): 24 s on one H200.", "HISS in our DFT code: both charges' relaxations, the points of both curves, and the searches for lower electronic states (144 atoms): 383 s on one H100.", "HISS relaxation of the perfect supercell, and band edges in the primitive cell, in our DFT code (144 atoms): 33 s on one H200.", "r²SCAN in our DFT code: both charges' relaxations, the points of both curves, and the searches for lower electronic states (144 atoms): 1,215 s on 32 vCPUs (AMD EPYC 9755).", "r²SCAN relaxation of the perfect supercell, and band edges in the primitive cell, in our DFT code (144 atoms): 12 s on 32 vCPUs (AMD EPYC)."]}